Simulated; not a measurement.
{"formula": "KCoIO6", "space_group": "P312", "property": "magnetic ground state among collinear orders", "method": {"name": "r²SCAN", "program": "dft", "known_error": "On insulators without a U in our tests, it told rightly whether a magnet has a net moment or is an antiferromagnet in 124 of 135, missed measured ordered moments by 0.4 μB on average, and gave an order to 9 of 22 that really have none. Its competing phases and elements may have used any of our builds. Put on one zero, their energies agreed within 0.13 meV per atom in nine of ten, but about one magnetic run in fifty ended in another state."}, "notes": ["The moments are spins alone, and a site's is that within a sphere whose radius is about 0.4 of its atom's shortest bond.", "The values with spin–orbit coupling rest on a further run, with no atom moved and the spins started along c. All the others leave it out.", "The nearest spins form triangles, whose three spins can't all be opposed. So a non-collinear order, which this search leaves out, may be lower."], "caution": "Some of these results are doubtful; see the notes after them.", "values": {"magnetic_order": "antiferromagnetic", "kind_of_order_is_decided_in_this_method": true, "net_moment_μB_per_formula_unit": 0.0, "site_moments_μB": {"Co": [0.75, -0.75], "O": [0.09, -0.09, 0.0]}, "with_spin_orbit": {"sizes_of_spin_moments_μB": {"Co": 0.75}}, "without_it_on_the_same_k_points": {"sizes_of_spin_moments_μB": {"Co": 0.75}}, "list_of_orders_from_another_structure_or_filling": [{"order": "spins opposed in 2/3 of the Co–Co pairs at 4.97 Å and all at 6.07 Å", "energy_meV_per_magnetic_atom": -103}, {"order": "spins opposed in 2/3 of the Co–Co pairs at 4.97 Å and none at 6.07 Å", "energy_meV_per_magnetic_atom": -103}, {"order": "the ground state's order (spins opposed in 2/3 of the Co–Co pairs at 4.97 Å and half at 6.07 Å)", "energy_meV_per_magnetic_atom": -102}, {"order": "parallel spins", "energy_meV_per_magnetic_atom": 0}]}, "structure": {"cell": {"a": 4.974, "c": 6.058}, "sites": [["K", "1a", 0, 0, 0], ["Co", "1d", "1/3", "2/3", 0.5], ["I", "1f", "2/3", "1/3", 0.5], ["O", "6l", 0.0037, 0.3826, 0.6753]], "relaxed_in": "r²SCAN", "starting_structure": "a calculated one from the Open Quantum Materials Database"}, "ground_state": {"method": "r²SCAN", "program": "dft", "energy_above_hull_meV_per_atom": 15}, "notes_on_the_results": {"notes": ["By their coarse meshes of k-points, the list's energies can be several meV off.", "Spins are opposed in 2/3 of the Co–Co pairs at 4.97 Å and in half at 6.06 Å.", "This is the lowest state found from 12 collinear starts. The list's distances and energies, per Co, are from rougher runs with fewer k-points, on the structure to which parallel spins first relaxed. With the two compared states relaxed and with the full k-points, this state lies 1.2 meV per Co below parallel spins. The order that is lowest in the list has no final run to set against this one, so the pattern of the opposed spins is in doubt. The list leaves out further states, from +0.1 up. In the list, the state at 0 is a metal.", "Parallel spins gain 158 meV per Co on leaving the crystal's symmetry, under which the electrons share a degenerate level's orbitals equally. That comes from filling some of those orbitals rather than others, together with the distortion, and mostly from the filling if the atoms hardly move. The comparison of the orders allows for it.", "In its magnetic order, a distortion strains the crystal by up to 0.6% and shifts atoms by up to 0.06 Å, which is averaged out in the structure that is given. Before that averaging, Co has 6 O at 1.81 to 1.91 Å.", "The list is from before parallel spins gained 158 meV per Co, so its differences hold much of that gain, and aren't couplings of the spins.", "Without a U, the gap in r²SCAN of a compound with moments on an open d shell can be several times too narrow."]}}